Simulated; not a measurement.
{"formula": "Cs2RbMnCl6", "space_group": "I4/mmm", "property": "electric field gradients and quadrupole couplings", "method": {"name": "r²SCAN+U+rVV10 (U = 1.7 eV on Mn)", "program": "dft", "known_error": "In our tests on 74 crystals, none a known magnet or with a U, 83 quadrupole couplings lay typically 10% from the measured ones, but small ones can be far off, and in four salts with nearly degenerate d orbitals Fe's Mössbauer splittings were mostly 1.6 to 3 times too large."}, "notes": ["The gradients are for atoms at rest. Vzz is the tensor's principal value of largest size. A coupling is the size of eQVzz/h, for the isotope's tabulated quadrupole moment Q (Stone, IAEA, INDC(NDS)-0833, 2021). A site's number counts its element's sites in the structure's order.", "The gradients are those of the magnetic state, whose order, uneven filling of the orbitals or slight distortion can give a site a gradient or an asymmetry that the structure's symmetry forbids. Where it makes a site's atoms differ, the largest is given. An NQR line leaves out the hyperfine field of that order, which would split it.", "The remaining notes are on the crystal's structure and ground state.", "In our tests on five chlorides and bromides, the gap in r²SCAN with a U was up to 1.5 eV too narrow.", "r²SCAN+U+rVV10 can choose the wrong magnetic order, or give one to a crystal that really has none."], "caution": "The crystal's structure or ground state is in some doubt; see the notes after the results.", "values": {"sites": {"Cs": {"Vzz_1e21_V_per_m2": 2.1, "asymmetry": 0.0, "isotope": "133Cs", "quadrupole_coupling_size_MHz": 0.174, "highest_NQR_line_MHz": 0.037}, "Rb": {"Vzz_1e21_V_per_m2": -3.32, "asymmetry": 0.0, "isotope": "87Rb", "quadrupole_coupling_size_MHz": 10.7, "highest_NQR_line_MHz": 5.36}, "Mn": {"Vzz_1e21_V_per_m2": -5.15, "asymmetry": 0.0, "isotope": "55Mn", "quadrupole_coupling_size_MHz": 41.1, "highest_NQR_line_MHz": 12.3}, "Cl1": {"Vzz_1e21_V_per_m2": 4.69, "asymmetry": 0.0, "Vzz_axis": "along c (towards a neighbouring Mn)", "isotope": "35Cl", "quadrupole_coupling_size_MHz": 9.26, "highest_NQR_line_MHz": 4.63}, "Cl2": {"Vzz_1e21_V_per_m2": 14.3, "asymmetry": 0.04, "Vzz_axis": "at right angles to c (towards a neighbouring Mn)", "isotope": "35Cl", "quadrupole_coupling_size_MHz": 28.3, "highest_NQR_line_MHz": 14.2}}}, "structure": {"cell": {"a": 7.54, "c": 11.209}, "sites": [["Cs", "4d", 0, 0.5, 0.25], ["Rb", "2a", 0, 0, 0], ["Mn", "2b", 0, 0, 0.5], ["Cl", "4e", 0, 0, 0.2712], ["Cl", "8h", 0.2836, 0.2836, 0]], "relaxed_in": "r²SCAN+U+rVV10 (U = 1.7 eV on Mn)", "starting_structure": "a calculated one from the Open Quantum Materials Database"}, "ground_state": {"method": "r²SCAN+U+rVV10", "program": "dft", "energy_above_hull_meV_per_atom": 33, "magnetic_order": "ferromagnetic", "kind_of_order_is_decided_in_this_method": false}, "notes_on_the_results": {"notes": ["By Löwdin's projections, Cl1's p orbital along the axis of Vzz holds 1.85 electrons, and the two across it 1.89 each on average; Cl2's p orbital along the axis of Vzz holds 1.70 electrons, and the two across it 1.91 each on average. These counts move charge from anions to cations, so they compare only between sites with like neighbours, and to about 0.03 electron. In our tests such counts followed large changes of a gradient, but not always those of about 10%.", "The remaining notes are on the crystal's structure and ground state.", "The magnetic order is undecided, since the lowest states are too close to rank with confidence. The spins lie 7.5 Å or more apart and hardly couple, so they would be paramagnetic at all but the lowest temperatures.", "The gap depends on the order: in r²SCAN+U+rVV10 and on the same k-points, another state, with opposed spins and no net moment, has a gap that is 0.08 eV wider.", "The electrons with a U may settle in several states, and this is the lowest that a search found in this cell."]}, "run_times": {"this_property": ["r²SCAN+U+rVV10 single point with electric field gradients (10 atoms, 128 k-points, spin-polarised): 2.5 min on 4 vCPUs (Intel Xeon).", "r²SCAN+U+rVV10 single point (10 atoms, 128 k-points, spin-polarised): 3.1 min on 4 vCPUs (Intel Xeon).", "Together these used 22 vCPU-minutes."]}}